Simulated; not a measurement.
{"formula": "Sc2HfZr", "space_group": "R3m", "property": "Bader charges", "method": {"name": "r²SCAN, with Bader's analysis of the density", "program": "our DFT code", "known_error": "In our tests on over 100 crystals, our DFT code's and VASP's mean charges of an element differed by 0.01 e in the median, and by about 0.3 e at most, in perchlorates, where our DFT code's match a calculation with all the electrons."}, "notes": ["A Bader charge is not an oxidation state: in a salt it's usually smaller, and in an alloy it also counts how the atoms share the space.", "Our own script averages the atoms' charges, and gives any maximum of the density on a bond between two like atoms of a non-metal or metalloid to those atoms.", "Electrons between the atoms, as in an electride, count as an atom's unless the density has a maximum there.", "The values leave out spin–orbit coupling."], "caution": "The crystal's structure or ground state is in some doubt; see the notes after the results.", "structure": {"cell": {"a": 3.23, "c": 31.332}, "sites": [["Sc", "3a", 0, 0, 0], ["Sc", "3a", 0, 0, 0.1682], ["Hf", "3a", 0, 0, 0.5835], ["Zr", "3a", 0, 0, 0.4187]], "relaxed_in": "r²SCAN", "starting_structure": "a calculated one from the Alexandria database"}, "values": {"mean_charges_e": {"Sc": 1.02, "Hf": -1.11, "Zr": -0.93}, "mean_basin_volumes_Å3": {"Sc": 15.2, "Hf": 32.3, "Zr": 31.7}}, "ground_state": {"method": "r²SCAN", "program": "our DFT code", "energy_above_hull_meV_per_atom": 80, "magnetic_order": "ferromagnetic", "kind_of_order_is_decided_in_this_method": false}, "notes_on_the_results": {"notes": ["The remaining notes are on the crystal's structure and ground state.", "The magnetic order is undecided, since the lowest states are too close to rank with confidence. DFT often gives a metal weak moments that the real one lacks, so this one's may not be real."]}, "run_times": {"this_property": ["Our DFT code, r²SCAN single point with Bader charges (4 atoms, 2,646 k-points, spin-polarised): 79 s on 16 vCPUs (Intel Xeon)."]}}